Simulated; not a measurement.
{"formula": "CsAmSe2", "space_group": "R-3m", "property": "orbital make-up of the electronic states", "method": {"name": "r²SCAN+rVV10, with Löwdin's projections of the states", "program": "our DFT code", "known_error": "In our tests on 61 crystals, our DFT code and VASP agreed within 0.05 eV on a centre and 1 point on a share nine times in ten, but another choice of orbitals often changes a share by 10 to 60% of itself, and typically moves a centre by 0.1 eV, or by 0.3 for an early metal's d and 0.7 for a metal's p."}, "notes": ["Our DFT code projects the states on free atoms' orbitals, made orthogonal by Löwdin's method, and our own script averages over energy, so counts and shares are approximate.", "A shell's centre is the mean energy of the middle 80% of its filled states, over all its element's atoms, and its marks are the means around their 10% and 90% points. Its count includes its share of the bonds, so a formally empty shell has one too.", "Energies are from the Fermi level, and states are counted down to −12 eV, or −17 for Cs 5p, Am 6d and Se 4p. A shell may have gaps between its marks, so its centre is a mean and needn't be a level. Weight in a distant band can pull a mark far out, and the centre too.", "In reality the 5f states of Am are much changed by spin–orbit coupling and by correlation, which are left out, so their figures are only a rough guide.", "Densities of states are of both spins, and are converged to about 5%, except beside narrow peaks and in dips. Those at the Fermi level are averaged over about 0.1 eV, so beside a steep edge they take in its tail.", "The empty d shell of Cs isn't projected on, though those of Ca, Sr and Ba are. So the other atoms' figures take in part of that weight, and can read up to about a fifth higher than they would beside one of those three.", "The rest of the states lies in shells that aren't named, such as most elements' outer s, or in no orbital, as between the atoms. Most metals' empty p shells aren't projected on, so their neighbours' counts and shares take in part of that weight.", "The d shell of Am is wide enough to take in part of the neighbours' states, so its weight in the filled states and at the Fermi level can be too high.", "These states are calculated without spin–orbit coupling, which would split Cs 5p and Se 4p.", "The remaining notes are on the crystal's structure and ground state.", "Nearly all the compounds of Am from which the hull is built are copies of like elements' compounds, so a missing competing phase is likelier than usual.", "A partly filled 5f shell has several states in r²SCAN, and a calculation can end in one that is up to 0.1 eV per atom above the lowest, with another gap and another ranking of the magnetic orders. In our tests against measurement, r²SCAN bound trivalent americium too weakly, by about 0.8 eV for each Am atom, and tetravalent by 0.4. So it can make americium divalent where it really isn't.", "The ground state's moments on americium are the spins alone, without the orbital moments that spin–orbit coupling brings. In trivalent americium, the usual kind, the orbital moment cancels the spin, so americium may really have no moment.", "r²SCAN puts the filled 5f levels of americium too high and the empty ones too low, which can close a gap, and then makes its magnetic order unreliable.", "r²SCAN+rVV10 can give a metal moments that are too large, or that the real one lacks, and can choose the wrong order."], "caution": "The crystal's structure or ground state is in some doubt; see the notes after the results.", "values": {"filled_shells": {"Cs 5p": {"electrons_per_atom": 5.9, "centre_eV": -8.98, "lower_mark_eV": -9.4, "upper_mark_eV": -8.8}, "Am 6d": {"electrons_per_atom": 1.9, "centre_eV": null, "lower_mark_eV": null, "upper_mark_eV": -1.6}, "Am 5f": {"electrons_per_atom": 6.4, "centre_eV": -0.82, "lower_mark_eV": -1.7, "upper_mark_eV": -0.4}, "Se 4p": {"electrons_per_atom": 4.7, "centre_eV": -2.16, "lower_mark_eV": -3.2, "upper_mark_eV": -1.3}}, "states_at_the_fermi_level_per_eV_per_atom": 0.66, "mean_states_per_eV_per_atom_in_ranges_from_the_fermi_level": {"−1.5 to 0 eV": 1.19, "−0.3 to 0 eV": 0.56, "0 to 0.3 eV": 0.56, "0 to 1.5 eV": 0.17}, "shares_at_the_fermi_level_percent": {"Am 5f": 71, "Se 4p": 23, "Am 6d": 2, "the rest": 3}, "states_at_the_fermi_level_per_eV_per_atom_of_its_element": {"Am 6d": 0.062, "Am 5f": 1.87, "Se 4p": 0.31}}, "structure": {"cell": {"a": 4.347, "c": 24.666}, "sites": [["Cs", "3a", 0, 0, 0], ["Am", "3b", 0, 0, 0.5], ["Se", "6c", 0, 0, 0.2286]], "relaxed_in": "r²SCAN+rVV10", "starting_structure": "a guess, made by putting other elements into another crystal's structure, with its cell estimated from like compounds, by learned potentials and a fit to DFT's volumes"}, "ground_state": {"method": "r²SCAN+rVV10", "program": "our DFT code", "energy_above_hull_meV_per_atom": 0, "magnetic_order": "ferromagnetic", "kind_of_order_is_decided_in_this_method": false}, "notes_on_the_results": {"notes": ["Part of Am 6d lies far down, among the s bands, which pull its lower mark down to −12.3 eV, and can pull its centre too, which comes out at −4.12 eV, so neither is given as a value.", "Within 1.5 eV of the Fermi level the density of states, per eV and atom and averaged over about 0.1 eV, is highest (2.66) at −0.70 eV. It stays above half of that from −0.93 to −0.48 eV. Unaveraged, it is under 0.002, as in a gap or a very light band, from about +0.72 to +1.47 eV.", "The remaining notes are on the crystal's structure and ground state.", "The magnetic order is undecided, since the lowest states are too close to rank with confidence."]}, "run_times": {"this_property": ["Our DFT code, r²SCAN+rVV10 single point with density of states (4 atoms, 10×10×10 k-mesh, 18×18×18 k-mesh for the density of states, spin-polarised): 63 s on 16 vCPUs (Intel Xeon)."]}}